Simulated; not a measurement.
{"formula": "SrPd2O4", "space_group": "I4_1/a", "property": "band gap", "method": {"name": "HSE06, without phonons or spin–orbit coupling", "program": "dft", "known_error": "In our tests HSE06 and r²SCAN disagreed on which magnets are half-metals, as on Co₂MnSi and Co₂FeSi, and we have no test of one spin's gap against measurement."}, "notes": ["HSE06 exaggerates a metal's splitting of the spins, and can make a half-metal of one that really has no such gap, or no moments.", "The calculation keeps the crystal's symmetry, so it could miss a gap that needs orbitals or charges to order, or atoms to pair.", "Spin–orbit coupling, which is left out, can open a gap in a partly filled 4d or 5d shell.", "The remaining notes are on the crystal's structure and ground state.", "Without a U, r²SCAN can turn an insulating oxide or halide with moments into a metal.", "r²SCAN can give a metal moments that are too large, or that the real one lacks, and can choose the wrong order."], "values": {"band_gap_eV": 0.0, "gap_of_one_spin_eV": 3.31, "sizes_of_the_largest_moments_within_atomic_spheres_μB": {"Pd": 0.48, "O": 0.21}}, "structure": {"origin_choice": 2, "cell": {"a": 6.02, "c": 10.24}, "sites": [["Sr", "4a", 0, 0.25, 0.125], ["Pd", "8d", 0, 0, 0.5], ["O", "16f", 0.1475, 0.0293, 0.3286]], "relaxed_in": "r²SCAN", "starting_structure": "a calculated one from the Alexandria database"}, "ground_state": {"method": "r²SCAN", "program": "dft", "energy_above_hull_meV_per_atom": 48, "band_gap_eV": 0.0, "magnetic_order": "ferromagnetic"}, "notes_on_the_results": {"notes": ["It is a half-metal in HSE06: the majority spin has a gap of 3.31 eV, with the Fermi level about 0.7 eV above the gap's lower edge.", "In r²SCAN it isn't a half-metal."]}, "run_times": {"this_property": ["HSE06 single point with band energies, 2 runs (14 atoms, 75 k-points, bands at 11 k-points, spin-polarised): 54 to 57 s each on 16 vCPUs (AMD EPYC).", "PBEsol+U single point, 6 runs (14 atoms, 16 k-points, spin-polarised): 6 to 8 s each on 4 vCPUs (AMD EPYC), summing to 43 s.", "PBEsol+U search for the lowest filling of the orbitals (14 atoms, 16 k-points, spin-polarised, light settings): 35 s on 4 vCPUs (AMD EPYC).", "Together these used 35 vCPU-minutes."]}}